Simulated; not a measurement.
{"formula": "Sr3Ga2O6", "space_group": "I4/mmm", "property": "point defect", "of": {"defect": "Si on Ga's site"}, "method": {"name": "r²SCAN supercell at one k-point, searched from several starting structures in PBEsol, corrected for its size, and set against HSE06's band edges", "program": "VASP 6.6.1, with our DFT code for the band edges and the permittivity, and pydefect 0.10.1 for the correction", "known_error": "Twenty donors' levels were 0.15 eV from measured ones on average, but the seven deeper than 0.1 eV were 0.4 off and the worst 1.4; formation energies were 0.5 eV off for Schottky and Frenkel pairs, nearly all in halides, and a like calculation of neutral oxygen vacancies was 0.8 eV off."}, "notes": ["Charges from +1 to −1 were calculated, in a supercell of 99 atoms whose images lie 11.6 Å apart. There, at one mean-value k-point, away from Γ, VASP relaxed ten defect structures with PBEsol, and then, with r²SCAN, the best at each charge that the defect held. A relaxation stops, often at its first step in the second functional, once it is predicted to gain under 4 meV more in the first or 8 meV in the second, and that gain is counted. One that runs out of steps may have up to 50 meV left. The size correction (after Kumagai and Oba) uses a static permittivity of 11.2 to 17.3 by axis.", "The remaining notes are on the crystal's structure and ground state.", "The gap in r²SCAN is typically 20 to 30% too narrow, by our tests."], "caution": "Some of these results are doubtful; see the notes after them.", "values": {"host_band_gap_eV": 2.85, "stable_charges": [1, 0], "transition_levels": [{"charges": "+1/0", "above_valence_band_eV": 2.83, "below_conduction_band_eV": 0.02, "kind": "shallow donor"}], "formation_energy_with_fermi_level_at_valence_band_top_eV": {"+1": -0.85, "0": 1.97}, "formation_energy_with_fermi_level_in_mid_gap_eV": 0.57, "growth_for_these_energies": {"favours_the_defect": "most", "chemical_potentials_from_elements_at_0_K_eV": {"Si": -3.6, "Ga": -0.06}, "in_equilibrium_with": ["the phases into which the crystal would decompose, in its place", "solid Sr₄Ga₂O₇ (structure by analogy)", "solid Sr₂Ga₂O₅ from the Materials Project", "solid SrGa₄ from the Materials Project", "solid Sr₂SiO₄ from the Materials Project"]}}, "structure": {"cell": {"a": 3.851, "c": 20.169}, "sites": [["Sr", "2a", 0, 0, 0], ["Sr", "4e", 0, 0, 0.1816], ["Ga", "4e", 0, 0, 0.3962], ["O", "4e", 0, 0, 0.3037], ["O", "8g", 0, 0.5, 0.0845]], "relaxed_in": "r²SCAN", "starting_structure": "a calculated one from the Open Quantum Materials Database"}, "ground_state": {"method": "r²SCAN", "program": "our DFT code", "energy_above_hull_meV_per_atom": 16, "magnetic_order": "none"}, "notes_on_the_results": {"notes": ["Aligned by the mean electrostatic potential, HSE06's valence-band top lies 0.83 eV below r²SCAN's, and its conduction-band bottom 0.26 eV above r²SCAN's, whose gap is 1.75 eV with the supercell's settings. Unless it is said below, a deep level stays put while those edges move, so its depth changes by that edge's shift.", "The level (+1/0) is shallow: no deeper state of its electron was found by a search that began in PBEsol, and a hydrogen-like model with a calculated band mass of 0.39 free-electron masses binds it by roughly 0.024 eV.", "At a charge of +1, it has 5 O at 1.68 to 1.79 Å, where Ga had 5 O at 1.87 to 1.96 Å.", "These energies put the crystal 16 meV per atom above its competing phases of other formulas, which is within the functional's error, so it is taken as level with them, which narrows the chemical potentials' range or fixes them.", "At a charge of −1 the extra electrons spread widely from each of the search's usual starting structures that settled in PBEsol, whose conduction band lies too low. So four distorted starting structures were relaxed again at a k-point where that band lies 0.78 eV higher. None gave a settled structure with those electrons localised in the gap. A DX centre isn't ruled out.", "O₂ is taken as no richer than at 1000 K and 1 bar, and all else is at 0 K. With the Fermi level less than 0.85 eV above the valence-band top its energy is below zero, so it would form until it had pushed the Fermi level back.", "Only the nearest neighbours are listed, so longer bonds may be left out. HSE06 often makes so wide a gap too narrow, by a few tenths of an eV or, in the widest, by over 2 eV, so levels may lie further from one edge or both than is given, and one just inside the true gap may be missed. The edges' error also passes into the formation energies of charged states, and of those with a shallow or localised carrier."]}, "run_times": {"this_property": ["Our DFT code, r²SCAN single point (11 atoms, 72 k-points): 7 s on 4 vCPUs (AMD EPYC).", "Our DFT code, HSE06 single point with band energies (11 atoms, 72 k-points, bands at 1 k-point): 27 s on 16 vCPUs (AMD EPYC).", "Our DFT code, r²SCAN single point with band energies (11 atoms, 144 k-points, bands at 4 k-points): 6 s on 4 vCPUs (AMD EPYC).", "Our DFT code, r²SCAN DFPT Γ-point phonons, permittivity and Born charges with their ground state (11 atoms, 100 k-points, further k-points of its own for the field's response): 22 s on 16 vCPUs (AMD EPYC).", "pydefect, finite-size charge corrections, 9 runs: 2 s each on 4 vCPUs (Intel Xeon), summing to 18 s.", "Its runs, timed or not, include those on the perfect crystal, and any on an element, but not those behind its hull of competing phases."]}}